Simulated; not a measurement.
{"formula": "TbPtSn", "space_group": "Pnma", "property": "Bader charges", "method": {"name": "r²SCAN, with Bader's analysis of the density", "program": "our DFT code", "known_error": "In our tests on ten compounds of lanthanides with 4f in the core, our DFT code's charge on the lanthanide was 0.03 to 0.08 e higher than VASP's, and no other element's differed by more."}, "notes": ["A Bader charge is not an oxidation state: in a salt it's usually smaller, and in an alloy it also counts how the atoms share the space.", "Our own script averages the atoms' charges, and gives any maximum of the density on a bond between two like atoms of a non-metal or metalloid to those atoms.", "Electrons between the atoms, as in an electride, count as an atom's unless the density has a maximum there.", "The values leave out spin–orbit coupling.", "The remaining notes are on the crystal's structure and ground state.", "A real form can lie above another if it is made at high pressure or temperature. DFT can also misrank two forms, as r²SCAN puts rutile above anatase, and hcp Co above bcc.", "Tb is calculated as trivalent, with its 4f electrons held in the core, so their moment and levels are left out. Its PAW file is pslibrary's, regenerated with an added f projector that was set by agreement with VASP.", "The ground state's values with spin–orbit coupling are our DFT code's without it, plus the changes that VASP finds in r²SCAN, since our DFT code can't add it with our PAW files that hold 4f electrons in the core."], "structure": {"cell": {"a": 7.228, "b": 4.545, "c": 7.994}, "sites": [["Tb", "4c", 0.0111, 0.25, 0.1957], ["Pt", "4c", 0.2837, 0.25, 0.9097], ["Sn", "4c", 0.1773, 0.25, 0.5846]], "relaxed_in": "r²SCAN", "starting_structure": "a calculated one from the Materials Project"}, "values": {"mean_charges_e": {"Tb": 1.64, "Pt": -1.72, "Sn": 0.07}, "mean_basin_volumes_Å3": {"Tb": 17.2, "Pt": 27.0, "Sn": 21.5}}, "ground_state": {"method": "r²SCAN", "program": "our DFT code", "energy_above_hull_meV_per_atom": 21, "magnetic_order_without_4f_moments": "none"}, "notes_on_the_results": {"notes": ["The remaining notes are on the crystal's structure and ground state.", "The crystal lies 21 meV per atom above another structure of this formula, one from the Materials Project in space group P-62m."]}, "run_times": {"this_property": ["Our DFT code, r²SCAN single point with Bader charges (12 atoms, 320 k-points): 66 s on 4 vCPUs (AMD EPYC)."]}}